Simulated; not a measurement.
{"formula": "Rb2SnCl6", "space_group": "Fm-3m", "property": "Mössbauer parameters", "of": {"nucleus": "119Sn"}, "method": {"name": "r²SCAN+rVV10", "program": "dft", "known_error": "In our tests its isomer shifts missed 27 measured ones by 0.12 mm/s on average, and its splittings were typically a quarter off, and too large for tin(II)."}, "notes": ["The parameters are for atoms at rest. Velocities are for the γ ray of 23.87 keV.", "The isomer shift is against CaSnO₃ or SnO₂, from the density at the nucleus by a straight line that is fitted to the measured shifts of 27 sites. How well it ranks similar crystals hasn't been tested.", "The values leave out spin–orbit coupling.", "The remaining notes are on the crystal's structure and ground state.", "The gap of a halide in r²SCAN+rVV10 is typically 25 to 35% too narrow, by our tests."], "values": {"sites": {"Sn": {"isomer_shift_mm_per_s": 0.66, "quadrupole_splitting_mm_per_s": 0}}}, "structure": {"cell": {"a": 10.018}, "sites": [["Rb", "8c", 0.25, 0.25, 0.25], ["Sn", "4a", 0, 0, 0], ["Cl", "24e", 0.2438, 0, 0]], "relaxed_in": "r²SCAN+rVV10", "starting_structure": "a measured one from the Crystallography Open Database"}, "ground_state": {"method": "r²SCAN+rVV10", "program": "dft", "energy_above_hull_meV_per_atom": 0, "magnetic_order": "none"}, "notes_on_the_results": {"notes": ["By Löwdin's projections, Sn's valence shell holds 1.04 s and 1.81 p electrons. These counts move charge from anions to cations, so they compare only between sites with like neighbours, and to about 0.03 electron. In a few test crystals an s electron was worth about +3.6 mm/s of shift, and a p electron −0.4."]}, "run_times": {"this_property": ["r²SCAN+rVV10 single point with electric field gradients (9 atoms, 6×6×6 k-mesh): 10 s on 4 vCPUs (AMD EPYC).", "r²SCAN+rVV10 single point (9 atoms, 6×6×6 k-mesh): 12 s on 4 vCPUs (AMD EPYC).", "Together these used 88 vCPU-seconds."]}}